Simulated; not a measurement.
{"formula": "Na2Sc2ThTe6", "space_group": "C2/m", "property": "effective masses", "method": {"name": "r²SCAN+rVV10 without spin–orbit coupling or phonons, as the bare bands' conductivity masses, averaged over each edge's carriers at 300 K", "program": "The DFT code and BoltzTraP2 26.3.1", "known_error": "We have no test on the bands of thorium, whose masses depend strongly on the functional."}, "notes": ["A carrier's mass is the harmonic mean over directions.", "The distance to the next band is the least at one k-point, among the states within 0.1 eV of the edge.", "In reality an actinide's 5f bands are much changed by spin–orbit coupling and by correlation, which are left out, so the figures for any edge that is made of them are only a rough guide.", "Coordinates of k are in the reciprocal axes of the conventional cell.", "The remaining notes are on the crystal's structure and ground state.", "The gap in r²SCAN+rVV10 is typically 20 to 30% too narrow, by our tests.", "With spin–orbit coupling a gap in r²SCAN+rVV10 is usually too narrow, so it needn't be nearer the real one than the gap without."], "values": {"electron_mass_mₑ": 0.68, "electron_masses_by_direction_mₑ": {"at 8° from a": 0.5, "along b": 0.7, "at 8° from the normal to the ab plane": 1.0}, "electron_density_of_states_mass_mₑ": 1.7, "effective_density_of_conduction_states_at_300_K_per_cm3": 5.5e+19, "conduction_bottom_at": "zone-boundary point k = (0.5, 0.5, −0.5)", "distance_to_the_next_conduction_band_eV": 0.05, "hole_mass_mₑ": 0.58, "hole_masses_by_direction_mₑ": {"at 2° from a": 0.32, "along b": 0.53, "at 2° from the normal to the ab plane": 5.0}, "hole_density_of_states_mass_mₑ": 0.98, "effective_density_of_valence_states_at_300_K_per_cm3": 2.4e+19, "valence_top_at": "Γ", "distance_to_the_next_valence_band_eV": 0.0}, "structure": {"cell": {"a": 7.391, "b": 12.898, "c": 7.807, "beta": 107.99}, "sites": [["Na", "4g", 0, 0.1599, 0], ["Sc", "4h", 0, 0.3327, 0.5], ["Th", "2c", 0, 0, 0.5], ["Te", "4i", 0.2791, 0, 0.2694], ["Te", "8j", 0.2499, 0.1744, 0.7303]], "relaxed_in": "r²SCAN+rVV10", "starting_structure": "a calculated one from the Alexandria database"}, "ground_state": {"method": "r²SCAN+rVV10", "program": "dft", "energy_above_hull_meV_per_atom": 24, "magnetic_order": "none"}, "run_times": {"this_property": ["r²SCAN+rVV10 single point with band energies, 6 runs (11 atoms, 3×3×3 k-mesh): from 10 s (bands at 53 k-points) to 36 s (bands at 281 k-points) on 16 vCPUs (Intel Xeon), summing to 2.7 min.", "BoltzTraP2, band interpolation and Boltzmann transport (11 atoms, 6 bands, 764 irreducible k-points): 25 s on 4 vCPUs (AMD EPYC).", "Together these used 44 vCPU-minutes."]}}